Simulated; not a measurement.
{"formula": "KHoZnSe3", "space_group": "Cmcm", "property": "refractive index and optical absorption", "method": {"name": "r²SCAN+rVV10 by independent particles, moved to HSE06's gap, without excitons, local fields, phonons or spin–orbit coupling", "program": "our DFT code", "known_error": "We have no test with 4f electrons held in the core, and in our tests on 54 other crystals with direct gaps over 1.2 eV, it missed the refractive index measured below the gap by 3% on average."}, "notes": ["The 4f electrons of Ho are held in the core, so every transition from or to them is missing, and the real crystal can absorb light below these onsets.", "The onsets share the error of HSE06's gap. In our tests on six semiconductors with 4f electrons in the core, HSE06's gap was narrower than the measured one, mostly an edge of absorption, by 0.35 eV on average and by up to 0.6.", "The remaining notes are on the crystal's structure and ground state.", "Ho is calculated as trivalent, with its 4f electrons held in the core, so their moment and levels are left out. Its PAW file is pslibrary's, regenerated with an added f projector that was set by agreement with VASP.", "The gap in r²SCAN+rVV10 is usually too narrow, but the 4f levels that are left out, above all Pr's and Tb's, can really lie inside a wide gap, and make the real one narrower still."], "values": {"refractive_index_at_long_wavelengths": 2.33, "electronic_permittivity": 5.43, "refractive_index_at_589_nm": 2.46, "refractive_index_at_589_nm_by_polarisation": {"along a": 2.51, "along b": 2.36, "along c": 2.51}, "birefringence_at_long_wavelengths": 0.116, "birefringence_at_589_nm": 0.149, "abbe_number": 13, "onset_of_direct_absorption_at_1_per_μm_eV": 3.18, "onset_above_band_gap_eV": 0.19, "onset_of_direct_absorption_at_10_per_μm_eV": 3.69, "direct_absorption_at_589_nm_per_μm": 0, "efficiency_of_an_ideal_solar_cell_0.5_μm_thick_by_direct_absorption_percent": 2.7}, "structure": {"cell": {"a": 4.076, "b": 14.421, "c": 10.795}, "sites": [["K", "4c", 0, 0.2534, 0.25], ["Ho", "4a", 0, 0, 0], ["Zn", "4c", 0, 0.5381, 0.25], ["Se", "4c", 0, 0.934, 0.25], ["Se", "8f", 0, 0.3709, 0.5618]], "relaxed_in": "r²SCAN+rVV10", "starting_structure": "a calculated one from the Alexandria database"}, "ground_state": {"method": "r²SCAN+rVV10", "program": "our DFT code", "energy_above_hull_meV_per_atom": 16, "magnetic_order_without_4f_moments": "none"}, "notes_on_the_results": {"notes": ["Every transition is moved up by 0.51 eV, which makes the least direct gap 3.07 eV, as in HSE06. The band gap in HSE06 is 2.99 eV, and without phonons nothing is absorbed between the two.", "The transition across r²SCAN+rVV10's least direct gap, at Γ, is weak: its Kane energy 2|p|²/m is 0.14 eV, as a mean over polarisations (0.41 along a, 0.00 along b and 0.00 along c). The first transition at that point whose mean Kane energy is 1 eV or more lies 0.20 eV higher.", "Some polarisation reaches 1 per μm at 3.15 eV, and at 3.28 eV all of them do, a spread of 0.12 eV. By axis, it is first reached at 3.15 eV along a, 3.28 eV along b and 3.26 eV along c.", "Up to 10 eV, the mean ε₂, smoothed by 0.1 eV, has peaks of 9.9 at 4.7 eV, 7.7 at 5.5 eV, 7.7 at 6.8 eV and 7.7 at 7.7 eV.", "Sunlight (AM1.5G) offers 1.9 mA/cm² above the band gap of 2.99 eV, of which a film 500 nm thick on a mirror, with no reflection at its front, absorbs 1.1 by direct transitions. With only the radiative loss of a perfect absorber with that gap, a film's efficiency would be 2.7%."]}, "run_times": {"this_property": ["Our DFT code, HSE06 single point with band energies (12 atoms, 48 k-points, bands at 1 k-point): 2.4 min on 16 vCPUs (Intel Xeon).", "Our DFT code, r²SCAN+rVV10 single point with independent-particle optics (12 atoms, 81 k-points, 148 bands, k·p interpolation between the k-points): 2.9 min on 4 vCPUs (Intel Xeon).", "Our DFT code, r²SCAN+rVV10 single point with independent-particle optics (12 atoms, 81 k-points, 1 k-point for the optics, 36 empty bands): 59 s on 4 vCPUs (Intel Xeon).", "Together these used 54 vCPU-minutes."]}}